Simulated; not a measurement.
{"formula": "Mg2(BO3)F", "space_group": "R-3c", "property": "relaxed structure and formation energy", "method": {"name": "r²SCAN", "program": "dft", "known_error": "On oxides and halides in our tests, it missed measured formation enthalpies by 0.07 eV per atom and volumes by 1% on average. Its competing phases and elements may have used any of our builds. Put on one zero, their energies agreed within 0.13 meV per atom in nine of ten, but about one magnetic run in fifty ended in another state."}, "notes": ["A learned potential took the relaxation's first steps, and DFT finished it. No distortion of lower symmetry was looked for, except any that an order of spins or orbitals brings, so the crystal may be unstable against one.", "The hull is built from a list of measured and predicted phases of these elements, in the same method. Most of those were relaxed by a learned potential and then loosely by DFT, which in a few left the potential's cell as it was.", "The gap in r²SCAN is typically 20 to 30% too narrow, by our tests."], "structure": {"cell": {"a": 4.969, "c": 31.071}, "sites": [["Mg", "12c", 0, 0, 0.0601], ["B", "6a", 0, 0, 0.25], ["O", "18e", 0.277, 0, 0.25], ["F", "6b", 0, 0, 0]], "relaxed_in": "r²SCAN", "before_relaxation": {"source": "a calculated one from the Open Quantum Materials Database", "space_group": "R-3c", "cell": {"a": 5.026, "c": 28.322}, "sites": [["Mg", "12c", 0, 0, 0.0641], ["B", "6a", 0, 0, 0.25], ["O", "18e", 0.2738, 0, 0.25], ["F", "6b", 0, 0, 0]]}}, "values": {"formation_energy_eV_per_atom": -3.004, "energy_above_hull_meV_per_atom": 103, "cohesive_energy_eV_per_atom": 5.72, "band_gap_eV": 5.06, "gap_is_direct": false, "least_direct_gap_eV": 5.43, "density_g_per_cm3": 1.9, "volume_Å3_per_atom": 15.82, "magnetic_order": "none", "dimensions_of_bonding": 3, "is_polar": false, "nearest_neighbours_Å": {"B–O": 1.38, "Mg–F": 1.87}, "neighbours": {"Mg": "1 F at 1.87 Å and 3 O at 1.95 Å [MgFO₃ tetrahedron]", "B": "3 O at 1.38 Å", "O": "1 B at 1.38 Å and 2 Mg at 1.95 Å", "F": "2 Mg at 1.87 Å (180° apart)"}, "shortest_distances_of_other_pairs_Å": {"Mg–Mg": 3.21}, "lowest_mixture_of_other_formulas": [{"formula": "Mg5(BO3)3F", "space_group": "Pnma", "share_of_atoms": 0.643, "formation_energy_eV_per_atom": -2.975, "structure_is_from": "the Materials Project"}, {"formula": "Mg3(BO3)F3", "space_group": "P6_3/m", "share_of_atoms": 0.357, "formation_energy_eV_per_atom": -3.343, "structure_is_from": "the Materials Project"}], "energy_above_that_mixture_meV_per_atom": 103}, "measured": ["Measured on Mg2BO3F (Pnma): volume 9.69 Å³/atom (diffraction)."], "notes_on_the_results": {"notes": ["Through its 3 O and 1 F, Mg shares corners with 4 Mg (Mg–O/F–Mg 111 to 180°) and 3 B. Through its 3 O, B shares corners with 6 Mg.", "The formation energy is relative to hcp Mg, α-rhombohedral B, O₂ molecules and F₂ molecules.", "Another structure of this formula, a measured one (COD 1511118) in space group Pnma, lies 99 meV per atom below the crystal. That structure has a formation energy of −3.102 eV per atom and 9.7 Å³ per atom, and is listed with 28 atoms in its primitive cell. On its own mesh of k-points, that structure's gap is 5.4 eV in r²SCAN.", "No moments survive from a start with parallel spins.", "The band gap is indirect, from a point near k = (0.33, 0.33, 0) to Γ. The least direct gap lies at Γ. Here k is in the reciprocal axes of the conventional cell."]}, "run_times": {"relaxation_and_ground_state": ["The learned potential PET-MAD, first guess at the structure, which DFT may not use (14 atoms): 10 s on 4 vCPUs (AMD EPYC).", "r²SCAN single point, 2 runs (14 atoms): 9 s (49 k-points, spin-polarised) and 14 s (242 k-points) on 4 vCPUs (AMD EPYC).", "r²SCAN relaxation (14 atoms, 49 k-points, 5 steps): 12 s on 4 vCPUs (AMD EPYC).", "r²SCAN single point with band energies, 2 runs (14 atoms, 49 k-points): 8 s (bands at 14 k-points) and 13 s (bands at 57 k-points) on 4 vCPUs (AMD EPYC).", "Together these used 4.4 vCPU-minutes."]}}